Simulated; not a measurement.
{"series": "on α-cristobalite SiO₂(101) with 4.9 single silanols per nm²: first SiH(NMe₂)₃ binds at O–H and loses NMe₂ as HNMe₂; and in this step the radical R takes a hydrogen from the grafted group's NMe₂", "what_changes": "the radical R", "about": "These values are gathered from the members' own records, and the series may have further members that aren't given here. A pair of members is compared in the methods that have both. The methods disagree on it if two put it in opposite orders, each by more than any stated margin, and it's otherwise too close to tell if one is within that margin. Signs are counted likewise. A percentage is null where the mean size is within the margin. Agreement between methods doesn't show that they're right.", "quantities": [{"quantity": "the adsorption energy, in eV", "methods_and_checks": ["Plane-wave PAW DFT on slabs in VASP 6.6.1, with no zero-point terms. A learned potential proposed the structures, r²SCAN+rVV10 converged them, and any other method is a single point on those. This sort of step hasn't been checked against measurements. Where 17 of our saddles' energies from the gas were set against experiments, mostly for small molecules on silicon and metals, r²SCAN+rVV10 was off by 0.38 eV on average (70% of their mean size), and too low in 16. On the same structures the error was 0.30 eV (55%) in rev-vdW-DF2, 0.28 eV (51%) in RPBE. These checks, and any counts of repeated searches, are from calculations in our DFT code, another code. On our DFT code's structures for 81 cases, VASP's barriers and energies differed from that code's by a mean 0.016 eV in r²SCAN+rVV10 (1.4% of their mean size), by 0.009 eV or less in HSE06-D3(BJ) and RPBE (under 1%), and by 0.031 eV in rev-vdW-DF2 (3%). In the 38 quickest of 64 cases that were repeated whole, r²SCAN+rVV10's values differed by a median 0.013 eV (1%). But three of those searches ended with another path or site, and had values up to fourfold, or 1.5 eV, apart. RPBE has no dispersion term, so can put a state that dispersion binds, as it does a large adsorbed molecule, far too high. The methods' agreement is therefore also counted without it. A value “on a cluster” is a hybrid's on the slab, corrected to the named method on a cluster that is cut from it, and so isn't independent of that hybrid's."], "members": [{"member": "NH₂", "note": "Its own record lists a doubt. Its radical was aimed by rule, with no wider search. It takes a hydrogen bond from an OH neither at the path's start nor at its top saddle.", "r²SCAN+rVV10": -0.24, "CCSD(T) on a cluster": -0.22, "HSE06-D3(BJ)": -0.23, "rev-vdW-DF2": -0.27, "RPBE": -0.04, "ωB97M-V on a cluster": -0.22}, {"member": "OH", "note": "Its own record lists a doubt. In its adsorbed state the surface is already a radical, so the gas has begun to react.", "r²SCAN+rVV10": -1.88, "CCSD(T) on a cluster": -1.4, "HSE06-D3(BJ)": -1.59, "rev-vdW-DF2": -1.95, "RPBE": -1.52, "ωB97M-V on a cluster": -1.47}], "agreement": {"margin": 0.03, "all methods but CCSD(T) on a cluster and RPBE and ωB97M-V on a cluster": {"on_each_member's_sign": {"agree": 2, "disagree": 0}, "on_each_pair's_order": {"agree": 1, "disagree": 0}}, "all methods": {"on_each_member's_sign": {"agree": 2, "disagree": 0}, "on_each_pair's_order": {"agree": 1, "disagree": 0}}, "HSE06-D3(BJ) against r²SCAN+rVV10": {"on_each_member's_sign": {"agree": 2, "disagree": 0}, "on_each_pair's_order": {"agree": 1, "disagree": 0}, "mean_difference": 0.15, "mean_absolute_difference_as_percent_of_the_mean_size": 14.2, "mean_absolute_difference_in_changes_between_members_as_percent_of_their_mean_size": 17.1}, "rev-vdW-DF2 against r²SCAN+rVV10": {"on_each_member's_sign": {"agree": 2, "disagree": 0}, "on_each_pair's_order": {"agree": 1, "disagree": 0}, "mean_difference": -0.05, "mean_absolute_difference_as_percent_of_the_mean_size": 4.7, "mean_absolute_difference_in_changes_between_members_as_percent_of_their_mean_size": 2.4}, "CCSD(T) on a cluster against r²SCAN+rVV10": {"on_each_member's_sign": {"agree": 2, "disagree": 0}, "on_each_pair's_order": {"agree": 1, "disagree": 0}, "mean_difference": 0.25, "mean_absolute_difference_as_percent_of_the_mean_size": 23.6, "mean_absolute_difference_in_changes_between_members_as_percent_of_their_mean_size": 28.0}, "RPBE against r²SCAN+rVV10": {"on_each_member's_sign": {"agree": 2, "disagree": 0}, "on_each_pair's_order": {"agree": 1, "disagree": 0}, "mean_difference": 0.28, "mean_absolute_difference_as_percent_of_the_mean_size": 26.4, "mean_absolute_difference_in_changes_between_members_as_percent_of_their_mean_size": 9.8}, "ωB97M-V on a cluster against r²SCAN+rVV10": {"on_each_member's_sign": {"agree": 2, "disagree": 0}, "on_each_pair's_order": {"agree": 1, "disagree": 0}, "mean_difference": 0.215, "mean_absolute_difference_as_percent_of_the_mean_size": 20.3, "mean_absolute_difference_in_changes_between_members_as_percent_of_their_mean_size": 23.8}}}, {"quantity": "the reaction energy, in eV", "methods_and_checks": ["Plane-wave PAW DFT on slabs in VASP 6.6.1, with no zero-point terms. A learned potential proposed the structures, r²SCAN+rVV10 converged them, and any other method is a single point on those. This sort of step hasn't been checked against measurements. Where 17 of our saddles' energies from the gas were set against experiments, mostly for small molecules on silicon and metals, r²SCAN+rVV10 was off by 0.38 eV on average (70% of their mean size), and too low in 16. On the same structures the error was 0.30 eV (55%) in rev-vdW-DF2, 0.28 eV (51%) in RPBE. These checks, and any counts of repeated searches, are from calculations in our DFT code, another code. On our DFT code's structures for 81 cases, VASP's barriers and energies differed from that code's by a mean 0.016 eV in r²SCAN+rVV10 (1.4% of their mean size), by 0.009 eV or less in HSE06-D3(BJ) and RPBE (under 1%), and by 0.031 eV in rev-vdW-DF2 (3%). In the 38 quickest of 64 cases that were repeated whole, r²SCAN+rVV10's values differed by a median 0.013 eV (1%). But three of those searches ended with another path or site, and had values up to fourfold, or 1.5 eV, apart. RPBE has no dispersion term, so can put a state that dispersion binds, as it does a large adsorbed molecule, far too high. The methods' agreement is therefore also counted without it. A value “on a cluster” is a hybrid's on the slab, corrected to the named method on a cluster that is cut from it, and so isn't independent of that hybrid's."], "members": [{"member": "NH₂", "note": "Its own record lists a doubt. Its radical was aimed by rule, with no wider search. It takes a hydrogen bond from an OH neither at the path's start nor at its top saddle.", "r²SCAN+rVV10": -0.69, "CCSD(T) on a cluster": -0.63, "HSE06-D3(BJ)": -0.7, "rev-vdW-DF2": -0.78, "RPBE": -0.75, "ωB97M-V on a cluster": -0.69}, {"member": "OH", "note": "Its own record lists a doubt.", "r²SCAN+rVV10": -1.15, "CCSD(T) on a cluster": -1.07, "HSE06-D3(BJ)": -1.1, "rev-vdW-DF2": -1.27, "RPBE": -1.21, "ωB97M-V on a cluster": -1.1}], "agreement": {"margin": 0.03, "all methods but CCSD(T) on a cluster and RPBE and ωB97M-V on a cluster": {"on_each_member's_sign": {"agree": 2, "disagree": 0}, "on_each_pair's_order": {"agree": 1, "disagree": 0}}, "all methods": {"on_each_member's_sign": {"agree": 2, "disagree": 0}, "on_each_pair's_order": {"agree": 1, "disagree": 0}}, "HSE06-D3(BJ) against r²SCAN+rVV10": {"on_each_member's_sign": {"agree": 2, "disagree": 0}, "on_each_pair's_order": {"agree": 1, "disagree": 0}, "mean_difference": 0.02, "mean_absolute_difference_as_percent_of_the_mean_size": 3.3, "mean_absolute_difference_in_changes_between_members_as_percent_of_their_mean_size": 13.0}, "rev-vdW-DF2 against r²SCAN+rVV10": {"on_each_member's_sign": {"agree": 2, "disagree": 0}, "on_each_pair's_order": {"agree": 1, "disagree": 0}, "mean_difference": -0.105, "mean_absolute_difference_as_percent_of_the_mean_size": 11.4, "mean_absolute_difference_in_changes_between_members_as_percent_of_their_mean_size": 6.5}, "CCSD(T) on a cluster against r²SCAN+rVV10": {"on_each_member's_sign": {"agree": 2, "disagree": 0}, "on_each_pair's_order": {"agree": 1, "disagree": 0}, "mean_difference": 0.07, "mean_absolute_difference_as_percent_of_the_mean_size": 7.6, "mean_absolute_difference_in_changes_between_members_as_percent_of_their_mean_size": 4.3}, "RPBE against r²SCAN+rVV10": {"on_each_member's_sign": {"agree": 2, "disagree": 0}, "on_each_pair's_order": {"agree": 1, "disagree": 0}, "mean_difference": -0.06, "mean_absolute_difference_as_percent_of_the_mean_size": 6.5, "mean_absolute_difference_in_changes_between_members_as_percent_of_their_mean_size": 0.0}, "ωB97M-V on a cluster against r²SCAN+rVV10": {"on_each_member's_sign": {"agree": 2, "disagree": 0}, "on_each_pair's_order": {"agree": 1, "disagree": 0}, "mean_difference": 0.025, "mean_absolute_difference_as_percent_of_the_mean_size": 2.7, "mean_absolute_difference_in_changes_between_members_as_percent_of_their_mean_size": 10.9}}}]}